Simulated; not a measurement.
{"formula": "AgPd(IO3)3", "space_group": "P-1", "property": "relaxed structure and ground state", "method": {"name": "B3LYP", "program": "dft", "in_general": "The crystal is relaxed with density functional theory in a plane-wave PAW code, using B3LYP, a hybrid functional that was fitted to molecules, with a fifth of exact exchange, with spin. DFT starts from a learned potential's guess (PET-MAD or PET-OMat) where that lies near the starting structure, and from the starting structure too where the guess goes far. A few collinear magnetic orders are tried wherever a moment survives, and the relaxation keeps the starting symmetry unless such an order lowers it. All this is at 0 K, for perfectly ordered crystals, without zero-point energy, spin–orbit coupling, a Hubbard U or long-range dispersion forces. Here r²SCAN relaxes each crystal first and searches its magnetic orders. B3LYP then relaxes it again on a coarser k-mesh, and its energy is corrected to the usual mesh by the change that r²SCAN shows between the two. In HSE06, where we tested it, that leaves an error of about 2 meV per atom in an insulator, and up to 20 in a metal. Where both functionals give a crystal no moments and a gap of over 0.15 eV, and r²SCAN shows that the coarser mesh displaces its structure, that is corrected in the same way."}, "values": {"volume_Å3_per_atom": 18.31, "density_g_per_cm3": 4.79, "formation_energy_eV_per_atom": -0.219, "band_gap_eV": 3.61, "least_direct_gap_eV": 3.63, "magnetic_order": "none"}, "structure": {"cell": {"a": 7.71, "b": 8.814, "c": 8.437, "alpha": 65.02, "beta": 80.63, "gamma": 87.03}, "sites": [["Ag", "2i", 0.3586, 0.1205, 0.1756], ["Pd", "1a", 0, 0, 0], ["Pd", "1b", 0, 0, 0.5], ["I", "2i", 0.2736, 0.6843, 0.7254], ["I", "2i", 0.2569, 0.2279, 0.6007], ["I", "2i", 0.2976, 0.7266, 0.2008], ["O", "2i", 0.0728, 0.2118, 0.7793], ["O", "2i", 0.162, 0.8876, 0.6802], ["O", "2i", 0.1211, 0.2195, 0.4423], ["O", "2i", 0.2412, 0.6047, -0.039], ["O", "2i", 0.2552, 0.9328, 0.0203], ["O", "2i", 0.2845, 0.4492, 0.51], ["O", "2i", 0.3219, 0.818, 0.3539], ["O", "2i", 0.4725, 0.2881, 0.8751], ["O", "2i", 0.4998, 0.761, 0.6684]], "relaxed_in": "B3LYP", "starting_structure": "a measured one from the Crystallography Open Database", "before_relaxation": {"space_group": "P-1", "cell": {"a": 7.315, "b": 7.991, "c": 8.575, "alpha": 63.75, "beta": 76.59, "gamma": 82.27}, "sites": [["Ag", "2i", 0.3167, 0.1786, 0.1575], ["Pd", "1a", 0, 0, 0], ["Pd", "1b", 0, 0, 0.5], ["I", "2i", 0.2465, 0.644, 0.768], ["I", "2i", 0.2798, 0.2091, 0.603], ["I", "2i", 0.3058, 0.7156, 0.2144], ["O", "2i", 0.0791, 0.2238, 0.7721], ["O", "2i", 0.0894, 0.8586, 0.731], ["O", "2i", 0.1405, 0.2263, 0.4422], ["O", "2i", 0.2136, 0.5601, 0.0035], ["O", "2i", 0.2738, 0.9311, 0.0134], ["O", "2i", 0.3214, 0.4513, 0.5092], ["O", "2i", 0.325, 0.8335, 0.3455], ["O", "2i", 0.4461, 0.3266, 0.8576], ["O", "2i", 0.4625, 0.7641, 0.6871]]}}, "measured": ["Measured at 173 K: a = 7.315 Å, b = 7.991 Å, c = 8.575 Å, α = 63.75°, β = 76.59° and γ = 82.27° (Sun et al., Inorganic Chemistry, 2010; COD 4316839). The relaxed volume is 17.3% larger. In the measured cell, the relaxed fractional coordinates put the farthest atom 0.60 Å from its measured place. One Ag atom's 6 nearest O in the measured crystal lie at a mean of 2.61 Å, and in the relaxed one the same atoms lie at a mean of 2.83 Å. Either the calculation or the measurement may be at fault, since published coordinates are often much less sure than the cell."], "notes_on_the_results": {"notes": ["Relaxed AgPd(IO₃)₃: space group P-1, 28 atoms in the primitive cell, 18.31 Å³ per atom, 4.79 g/cm³", "Neighbours: Ag has 4 O at 2.37 to 2.72 Å [AgO₄, all to one side, with angles of 62 to 167°; 1 more O at 3.05 Å]. Pd1 and Pd2 have 4 O at 2.02 to 2.04 Å [PdO₄ square]. I1, I2 and I3 have 3 O at 1.78 to 1.87 Å [IO₃ trigonal pyramid]. O1, O2 and O3 have 1 I at 1.85 to 1.86 Å and 1 Pd at 2.02 Å (I–O–Pd 118 to 127°). O4 and O6 have 1 I at 1.78 Å. O5 has 1 I at 1.87 Å, 1 Pd at 2.04 Å (I–O–Pd 118°) and 1 Ag at 2.72 Å. O7, O8 and O9 have 1 I at 1.80 to 1.82 Å and 1 Ag at 2.37 to 2.45 Å (I–O–Ag 106 to 126°). The shortest Ag–Pd distance is 3.41 Å.", "The strongest bonds, judged by their lengths, form layers, and the shortest contact between those is I–O at 2.71 Å.", "Formation energy: −0.219 eV per atom, from fcc Ag (space group Fm-3m), fcc Pd (space group Fm-3m, ferromagnetic in the lowest state that our search found in B3LYP, unlike the real metal), solid I₂ (space group Cmce) and O₂ molecules.", "Magnetism: no moments.", "r²SCAN had relaxed the crystal to 15.76 Å³ per atom.", "Band gap (B3LYP): 3.61 eV, indirect, from the zone-boundary point k = (0.5, 0.5, 0.5) to the zone-boundary point k = (0.5, 0, 0). The least direct gap is 3.63 eV, at the zone-boundary point k = (0.5, 0, 0.5). On this structure r²SCAN's gap is 1.86 eV, and direct. Here k is in the reciprocal axes of the conventional cell."]}, "run_times": {"this_calculation": ["The learned potential PET-MAD, first guess at the structure, which DFT may not use (28 atoms): 18 s on 4 vCPUs (Intel Xeon).", "r²SCAN single point, 3 runs (28 atoms): from 12 s (3×3×3 k-mesh, spin-polarised) to 22 s (96 k-points) on 16 vCPUs (AMD EPYC), summing to 50 s.", "r²SCAN single point (28 atoms, 12 k-points): 12 s on 4 vCPUs (AMD EPYC).", "r²SCAN relaxation (28 atoms, 3×3×3 k-mesh, 12 steps): 23 s on 16 vCPUs (AMD EPYC).", "B3LYP relaxation, 2 runs (28 atoms, 12 k-points): 45 s (2 steps) and 3.0 min (14 steps) on 16 vCPUs (AMD EPYC).", "r²SCAN single point with band energies, 3 runs (28 atoms, 3×3×3 k-mesh): from 14 s (bands at 15 k-points) to 39 s (bands at 108 k-points) on 16 vCPUs (AMD EPYC), summing to 82 s.", "B3LYP single point with band energies (28 atoms, 3×3×3 k-mesh, bands at 4 k-points): 45 s on 32 vCPUs (AMD EPYC).", "Together these used 2.1 vCPU-hours."]}}